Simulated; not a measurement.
{"step": "Mo(N(CH3)2)(NH)* + H* → Mo(NH)* + HN(CH3)2*", "face": "β-Mo₂N(001)", "about": "Part of a network of reactions for the thermal atomic layer deposition of Mo2N on itself. The slab was cut from the crystal at rev-vdW-DF2's lattice (a = 4.244, c = 7.987 Å), and is 10.3 Å thick, with its lowest 67% of atoms held and Mo and N outermost. In rev-vdW-DF2 it had the lowest surface energy of 12 endings with the film's own formula, of 8 low-index faces that aren't polar, each in its smallest cell. In rev-vdW-DF2's tests of this slab with Cl, CO and an adatom, a finer k-mesh than the energies' moved an energy of adsorption by up to 0.03 eV (1.3%), a wider cell (where the site was the same) by 0.01 eV (0.4%), and more held layers by 0.01 eV (0.6%), where the percentages are of those energies' mean size. In rev-vdW-DF2 3.5% of the bulk crystal's phonon modes are imaginary, down to 125i cm⁻¹, so it may distort, though this slab didn't. By that functional's static energies this ending would take up more N wherever the film is stable, so a lone fragment here binds to a face that would probably be partly covered. Vibrations are taken on a rigid slab, so by the reduced mass the stretch of a bond to one of its N, other than H's, can be a quarter or more too low. The film is taken to be this form of the crystal, though it may grow in another, or be amorphous.", "method": "Plane-wave PAW DFT in our DFT code. rev-vdW-DF2 made the structures and vibrations, from starts that learned potentials proposed, and r²SCAN+rVV10, optB88-vdW and RPBE are single points on those structures. optB88-vdW is close kin to rev-vdW-DF2, so their agreement shows little, and RPBE has no dispersion, so it binds large fragments too weakly. A star marks what is adsorbed. Each fragment is alone in its cell on a clean face, where a film that grows is crowded and rough. Energies are electronic, with no zero-point energy unless they say so. The slab is Mo72N36, with its lowest 72 atoms held, in a cell of 1.08 nm² by 30 Å, with a dipole correction. Its k-mesh is 2×2 shifted for structures and 3×3 shifted for energies, which are extrapolated from a Gaussian smearing of 0.2 eV. Each energy had a search for lower electronic states. rev-vdW-DF2's also tested for a magnet, and the other methods have spin only where it found one. Wavenumbers are with the slab held still, so by the reduced mass the stretch of a bond to one of its atoms is too low, by up to about half where that atom is much the lighter. Reactants and products are each at their lowest found, and apart, from runs that aren't among those timed here. Atoms count as bonded within 1.22 times the sum of their covalent radii plus 0.1 Å, and hollows of different stacking aren't told apart.", "search": "The learned potential PET-MAD began 18 scans and 40 guesses with the bonds half made, and refined the lowest. Another learned potential climbed from 32 copies of the lowest tops. DFT tried 3 of the lowest paths, and a lower one may exist. Moves between sites and conformers are taken to be faster than the step. One calculator jumped between all these structures, which is the likely cause of any warning on its trajectory's energy.", "known_errors": ["Against 15 barriers of small molecules on Ru, Rh, Ir and NiAl, derived from measurements (three are those of functionals that match molecular beams, one of them RPBE), the mean absolute error was 0.41 eV (46% of the mean size) in rev-vdW-DF2, 0.50 (55%) in r²SCAN+rVV10, 0.35 (39%) in optB88-vdW and 0.16 (18%) in RPBE. On average rev-vdW-DF2 put the 7 from the gas 0.56 eV (77%) too low, the 5 splittings on the surface 0.29 eV (31%) too low and the 3 recombinations 0.28 eV (22%) too high. In rev-vdW-DF2, 29 differences between them of over 0.2 eV (0.87 on average) were 58% off, and 86% had the right sign. So rev-vdW-DF2 missed our pass mark (0.2 eV and 25%, with differences under 50% off and 85% right in sign). RPBE met it. Trends between faces are barely tested. No measured case had a halogen, a precursor or a large ligand, or was on Mo or a silicide.", "In all 26 whole reactions that were checked against tabulated enthalpies (of metal halides, carbonyls and RuO₄), all four methods put the way from the gaseous precursor to the film too far uphill, by a mean 1.6 to 1.9 eV a molecule (47% to 57% of the mean size). Their spread doesn't show this error, and how it's shared among the steps is unknown.", "A random 162 steps were searched again on PET-MAD alone, about three times as hard and from another seed. In rev-vdW-DF2 its top was over 0.1 eV lower (about 14% of a typical barrier) in 24, and that much higher in 11. Only 10 of the lower ones were converged saddles that lead to the products, and those were at most 0.5 eV lower.", "As a test of the program alone, VASP made r²SCAN+rVV10 single points on the same structures for 1099 steps of smaller fragments without spin. Its barriers differed from our DFT code's by a mean 0.004 eV (0.6% of their mean size), and by at most 0.03."], "outcome": "The top is a saddle that was converged on DFT's forces, with a negative curvature along its mode. DFT relaxations from its two sides gave the structures before and after it. Those could stop at 0.05 eV/Å, so either may be a shelf and no true minimum. It's the highest point of a path of several stages, not all of which DFT followed.", "top_above_the_reactants_eV": {"r²SCAN+rVV10": 2.12, "optB88-vdW": 2.02, "RPBE": 1.77}, "reaction_energy_eV": {"rev-vdW-DF2": 1.22, "r²SCAN+rVV10": 1.31, "optB88-vdW": 1.16, "RPBE": 1.02, "range": "0.29 eV, 25% of their mean size (0.15 eV without RPBE)", "signs": "agree"}, "rates": {"about": "By transition-state theory, at kT/h over the highest in free energy of the top and the two sides, with no tunnelling, diffusion or count of equivalent paths. Where two fragments meet, a constant is per site, and is to be multiplied by both coverages. The adsorbate's atoms vibrate harmonically on a rigid slab, with imaginary modes and those under 50 cm⁻¹ raised to that, which understates the entropy of what is loosely bound.", "°C": [200, 300, 400], "forward": {"rev-vdW-DF2_zero_point_change_to_the_top_eV": 0.05, "rev-vdW-DF2_prefactor_over_the_top_at_300_°C_per_s": "1.6e+13", "log10_rate_constant_per_s": {"rev-vdW-DF2": [-9.3, -5.4, -2.6], "r²SCAN+rVV10": [-10.0, -5.9, -3.1], "optB88-vdW": [-8.9, -5.0, -2.3], "RPBE": [-6.3, -2.9, -0.5], "range": [3.7, 3.0, 2.6], "range_without_RPBE": [1.1, 0.9, 0.8]}}, "backward": {"rev-vdW-DF2_zero_point_change_to_the_top_eV": -0.15, "rev-vdW-DF2_prefactor_over_the_top_at_300_°C_per_s": "2.8e+12", "log10_rate_constant_per_s": {"rev-vdW-DF2": [5.0, 6.4, 7.3], "r²SCAN+rVV10": [5.3, 6.6, 7.5], "optB88-vdW": [4.8, 6.1, 7.1], "RPBE": [6.0, 7.1, 7.9], "range": [1.2, 1.0, 0.8], "range_without_RPBE": [0.5, 0.5, 0.4]}}}, "in_rev-vdW-DF2": {"apart": {"Mo(N(CH3)2)(NH)*": "Mo to 4 Mo; N to 1 Mo (×2)", "H*": "H to 4 Mo", "Mo(NH)*": "Mo to 4 Mo; N to 1 Mo", "HN(CH3)2*": "N to 1 Mo"}, "along_the_path": {"before": {"eV_against_the_top_on_the_structures_mesh": -0.32, "parting_Mo1–N6_Å": 1.97, "forming_N6–H13_Å": 2.33, "bonded": "Mo to 4 Mo and 1 N; N to 2 Mo; H to 1 N"}, "top": {"eV_against_the_top_on_the_structures_mesh": 0.0, "parting_Mo1–N6_Å": 2.05, "forming_N6–H13_Å": 1.62, "bonded": "Mo to 4 Mo; N to 2 Mo; H to 1 N"}, "after": {"eV_against_the_top_on_the_structures_mesh": -1.08, "parting_Mo1–N6_Å": 2.22, "forming_N6–H13_Å": 1.03, "bonded": "Mo to 4 Mo; N to 2 Mo"}}, "at_the_top": {"bonds_to_the_slab_Å": {"Mo1–Mo(s)": [2.45, 2.5, 3.03, 3.12], "N11–Mo(s)": [2.18, 2.26], "H13–N(s)": [1.14]}, "own_bonds_Å": {"Mo1–N6": 2.05, "C2–N6": 1.46, "N6–C7": 1.46, "Mo1–N11": 1.94}, "bader_charge_e": -0.13, "bader_charges_e": {"Mo1": 0.82, "C2": 0.31, "N6": -1.11, "C7": 0.31, "N11": -1.27}, "work_function_eV": {"clean": 4.15, "with_it": 3.62}, "d_band_centre_of_the_bonded_atoms_when_clean_eV": -0.3, "largest_move_of_a_slab_atom_Å": 0.25, "wavenumbers_cm-1": "193i 64 75 86 124 144 180 188 205 242 259 298 401 500 601 652 703 913 933 999 1024 1065 1110 1130 1213 1353 1380 1418 1427 1431 1432 1453 2849 2852 2912 2917 2999 3001 3408", "structure_Å": "Mo1 0.00 0.00 1.54; C2 -2.11 1.19 3.45; H3 -1.67 2.09 3.00; H4 -1.83 1.16 4.52; H5 -3.21 1.28 3.39; N6 -1.65 -0.01 2.75; C7 -2.25 -1.21 3.33; H8 -3.36 -1.15 3.30; H9 -1.94 -2.10 2.77; H10 -1.96 -1.34 4.39; N11 1.93 -0.02 1.51; H12 2.69 0.01 2.20; H13 -2.29 0.07 1.27; Mo(s) -0.80 -1.43 -0.29; Mo(s) 2.15 1.40 -0.23; Mo(s) -0.71 1.65 -0.21; Mo(s) 2.09 -1.37 -0.18; N(s) -2.54 0.07 0.15"}}, "doubts": ["Some of these results are doubtful; see the notes after them."], "notes_on_the_results": {"doubts": ["Mo(NH)* had the program's warning on its electronic state: density in vacuum."]}, "run_times": ["a search for a fragment's poses with the learned potential PET-MAD (120 atoms): 1,111 s on 16 vCPUs (AMD EPYC).", "a search for a step's saddles with the learned potential PET-MAD (121 atoms): 2,424 s on 16 vCPUs (AMD EPYC).", "rev-vdW-DF2 search for a saddle and its ends in our DFT code, with the learned potential PET-MAD choosing the steps (121 atoms): 19,824 s on 16 vCPUs (Intel Xeon).", "rev-vdW-DF2 relaxation of a slab in our DFT code (108 atoms): 56 s on 16 vCPUs (AMD EPYC).", "rev-vdW-DF2 single point on a slab in our DFT code, with a search for lower electronic states, 3 runs (108 to 121 atoms): 44 to 733 s each on 16 vCPUs (AMD EPYC, Intel Xeon).", "r²SCAN+rVV10 single point on a slab in our DFT code, with a search for lower electronic states, 2 runs (108 to 121 atoms): 206 to 754 s each on 16 vCPUs (AMD EPYC, Intel Xeon).", "optB88-vdW single point on a slab in our DFT code, with a search for lower electronic states, 2 runs (108 to 121 atoms): 97 to 107 s each on 16 vCPUs (AMD EPYC, Intel Xeon).", "RPBE single point on a slab in our DFT code, with a search for lower electronic states, 2 runs (108 to 121 atoms): 61 to 88 s each on 16 vCPUs (AMD EPYC).", "searches for saddles and their ends with a learned potential, and not DFT (121 atoms): 23 s on one shared H100.", "rev-vdW-DF2 force constants of an adsorbate by finite differences in our DFT code, 3 runs (121 atoms): 735 to 1,180 s each on 16 vCPUs (AMD EPYC)."]}